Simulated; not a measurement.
{"formula": "Sr4CrNb3O12", "space_group": "Im-3m", "property": "magnetic ground state among collinear orders", "method": {"name": "r²SCAN+U (U = 1 eV on Cr)", "program": "dft", "known_error": "On oxides and halides with a U in our tests, it told rightly whether a magnet has a net moment or is an antiferromagnet in 158 of 184, missed measured ordered moments by 0.3 μB on average, and gave an order to 10 of 11 that really have none. Its competing phases and elements may have used any of our builds. Put on one zero, their energies agreed within 0.13 meV per atom in nine of ten, but about one magnetic run in fifty ended in another state."}, "notes": ["The moments are spins alone, and a site's is that within a sphere whose radius is about 0.4 of its atom's shortest bond."], "caution": "Some of these results are doubtful; see the notes after them.", "values": {"magnetic_order": "ferrimagnetic", "kind_of_order_is_decided_in_this_method": true, "net_moment_μB_per_formula_unit": 1.0, "magnetisation_T": 0.046, "site_moments_μB": {"Cr": 2.3, "Nb": -0.28}, "spin_polarisation_at_fermi_level_percent": -100, "whole_band_gap_of_the_insulating_spin_eV": 2.72, "list_of_orders": [{"order": "parallel spins on Cr with Nb opposed", "energy_meV_per_magnetic_atom": 0}, {"order": "spins opposed in 1/4 of the Cr–Cr pairs at 6.92 Å", "energy_meV_per_magnetic_atom": 100}, {"order": "spins opposed in all of the Cr–Cr pairs at 6.92 Å", "energy_meV_per_magnetic_atom": 120}, {"order": "spins opposed in half of the Cr–Cr pairs at 6.92 Å", "energy_meV_per_magnetic_atom": 161}]}, "structure": {"cell": {"a": 7.994}, "sites": [["Sr", "8c", 0.25, 0.25, 0.25], ["Cr", "2a", 0, 0, 0], ["Nb", "6b", 0, 0.5, 0.5], ["O", "12d", 0.25, 0, 0.5], ["O", "12e", 0.2496, 0, 0]], "relaxed_in": "r²SCAN+U (U = 1 eV on Cr)", "starting_structure": "a calculated one from the Alexandria database"}, "ground_state": {"method": "r²SCAN+U", "program": "dft", "energy_above_hull_meV_per_atom": 27}, "notes_on_the_results": {"notes": ["By their coarse meshes of k-points, the list's energies can be several meV off.", "The polarisation is averaged over about 0.1 eV, and is negative since it favours the minority spin.", "The lowest calculated mixture of competing phases rests on the fitted energy of Cr, with which that metal's compounds are usually off by 0.1 eV for each of its atoms, and seldom by over 0.3. Alloys and other metal-rich compounds of Cr are left out in r²SCAN+U, and one of them might lower the mixture.", "The pairs that O bridges at over 140° are Cr–O–Nb at 4.00 Å (180°), all opposed; and Nb–O–Nb at 4.00 Å (180°), all parallel.", "This is the lowest state found from nine collinear starts. The list's distances and energies, per Cr, are from rougher runs with fewer k-points, on the structure relaxed from parallel spins. With the full k-points, and relaxed only where that promised a gain, the best other state of short period whose large spins aren't parallel (spins opposed in all of the pairs at 6.92 Å) lies 113 meV per Cr higher. An order that turns over less often, as with two layers up and two down, or unevenly, as with one spin in four, lies closer to parallel spins, at +84 meV per Cr with the full k-points, but isn't counted as the best other state. The list leaves out the state without moments, which lies at +2027.", "The electrons with a U may settle in several states, and this is the lowest that a search found in this cell. A run that starts from free atoms' orbitals, with high parallel spins, ends instead in another metallic state. That lies 16 meV per atom above the lowest state that a search of the orbitals finds, with both on a starting guess that a learned potential had relaxed and DFT hadn't.", "The ground state's Fermi level lies about 1.0 eV above a gap of about 1.5 eV, with 2 electrons between them for every 20 atoms. It is a half-metal, with its gap in the majority spin.", "The crystal comes out as a metal with its U, which suits insulators: a U favours moments, and an order of charges or orbitals that would open a gap can be missed."]}}